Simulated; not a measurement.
{"formula": "La2MoO6", "space_group": "I-42m", "property": "shifts of the vibrations at Γ with pressure", "method": {"name": "harmonic modes at Γ, from force constants by perturbation theory in r²SCAN, in cells with 2% less and more volume, with the shape and atoms relaxed", "program": "The DFT code, with our own scripts for the modes and their slopes", "known_error": "In our tests on 14 insulators without moments, half of 62 measured slopes, all under 10 cm⁻¹ per GPa, were met within 0.4, and nine in ten within 1.1."}, "notes": ["A Grüneisen parameter is −d ln ν/d ln V, and a slope is that times the frequency over the bulk modulus, both at zero pressure and 0 K.", "Under 50 cm⁻¹ neither a Grüneisen parameter nor a slope counts as a value, since a small error in the forces can change them much.", "In our tests, two codes' Grüneisen parameters differed by up to 0.15 for lines above 170 cm⁻¹, and mostly by up to 0.4 for those from 90 to 150, and none under 90 was compared. For a line near 90 cm⁻¹ that pressure softens fast, they were −5.9 and −4.4.", "Polar modes are taken at their transverse frequencies.", "Wavevectors q are in the reciprocal axes of the conventional cell.", "The remaining notes are on the crystal's structure and ground state.", "A real form can lie above another if it is made at high pressure or temperature. DFT can also misrank two forms, as r²SCAN puts rutile above anatase, and hcp Co above bcc.", "In a wide-gap oxide of Ti, V, Nb, Ta, Mo or W, the gap in r²SCAN is typically 0 to 15% below the measured edge of absorption, by our tests."], "caution": "Some of these results are doubtful; see the notes after them.", "values": {"highest_mode_slope_cm-1_per_GPa": 5.5, "highest_mode_gruneisen_parameter": 0.61, "least_gruneisen_parameter_of_modes_from_50_cm-1": -2.6, "modes": [{"frequency_cm-1": 48, "symmetry": "E", "allowed_in": "Raman and infrared", "gruneisen_parameter": null, "slope_cm-1_per_GPa": null, "kinetic_energy_and_motion": "O 47%, La 28%, Mo 25%"}, {"frequency_cm-1": 104, "symmetry": "E", "allowed_in": "Raman and infrared", "gruneisen_parameter": -2.6, "slope_cm-1_per_GPa": -2.5, "kinetic_energy_and_motion": "O 71%, La 29%; turns MoO₄ groups"}, {"frequency_cm-1": 140, "symmetry": "E", "allowed_in": "Raman and infrared", "gruneisen_parameter": 2.2, "slope_cm-1_per_GPa": 2.9, "kinetic_energy_and_motion": "La 72%, O 25%"}, {"frequency_cm-1": 164, "symmetry": "B2", "allowed_in": "Raman and infrared", "gruneisen_parameter": 3.0, "slope_cm-1_per_GPa": 4.6, "kinetic_energy_and_motion": "La 36%, O 33%, Mo 31%; shifts MoO₄ groups"}, {"frequency_cm-1": 190, "symmetry": "A2", "allowed_in": "neither Raman nor infrared", "gruneisen_parameter": 0.45, "slope_cm-1_per_GPa": 0.8, "kinetic_energy_and_motion": "O 100%; turns MoO₄ groups"}, {"frequency_cm-1": 199, "symmetry": "A1", "allowed_in": "Raman", "gruneisen_parameter": 1.38, "slope_cm-1_per_GPa": 2.6, "kinetic_energy_and_motion": "La 97%"}, {"frequency_cm-1": 256, "symmetry": "E", "allowed_in": "Raman and infrared", "gruneisen_parameter": -0.35, "slope_cm-1_per_GPa": -0.8, "kinetic_energy_and_motion": "O 68%, Mo 30%; bends MoO₄ groups"}, {"frequency_cm-1": 276, "symmetry": "B1", "allowed_in": "Raman", "gruneisen_parameter": 1.16, "slope_cm-1_per_GPa": 3.0, "kinetic_energy_and_motion": "O 100%; stretches La–O"}, {"frequency_cm-1": 276, "symmetry": "E", "allowed_in": "Raman and infrared", "gruneisen_parameter": 2.92, "slope_cm-1_per_GPa": 7.5, "kinetic_energy_and_motion": "O 90%; stretches La–O"}, {"frequency_cm-1": 308, "symmetry": "B2", "allowed_in": "Raman and infrared", "gruneisen_parameter": -0.45, "slope_cm-1_per_GPa": -1.3, "kinetic_energy_and_motion": "O 73%, Mo 26%; bends MoO₄ groups"}, {"frequency_cm-1": 337, "symmetry": "B1", "allowed_in": "Raman", "gruneisen_parameter": 0.36, "slope_cm-1_per_GPa": 1.1, "kinetic_energy_and_motion": "O 100%; bends MoO₄ groups"}, {"frequency_cm-1": 347, "symmetry": "A1", "allowed_in": "Raman", "gruneisen_parameter": 0.13, "slope_cm-1_per_GPa": 0.4, "kinetic_energy_and_motion": "O 97%; bends MoO₄ groups"}, {"frequency_cm-1": 380, "symmetry": "E", "allowed_in": "Raman and infrared", "gruneisen_parameter": 1.71, "slope_cm-1_per_GPa": 6.1, "kinetic_energy_and_motion": "O 100%; stretches La–O"}, {"frequency_cm-1": 401, "symmetry": "B2", "allowed_in": "Raman and infrared", "gruneisen_parameter": 1.09, "slope_cm-1_per_GPa": 4.1, "kinetic_energy_and_motion": "O 94%; stretches La–O"}, {"frequency_cm-1": 798, "symmetry": "E", "allowed_in": "Raman and infrared", "gruneisen_parameter": 0.62, "slope_cm-1_per_GPa": 4.7, "kinetic_energy_and_motion": "O 80%, Mo 20%; stretches Mo–O antisymmetrically"}, {"frequency_cm-1": 881, "symmetry": "B2", "allowed_in": "Raman and infrared", "gruneisen_parameter": 0.64, "slope_cm-1_per_GPa": 5.3, "kinetic_energy_and_motion": "O 79%, Mo 21%; stretches Mo–O antisymmetrically"}, {"frequency_cm-1": 954, "symmetry": "A1", "allowed_in": "Raman", "gruneisen_parameter": 0.61, "slope_cm-1_per_GPa": 5.5, "kinetic_energy_and_motion": "O 100%; stretches Mo–O symmetrically"}], "bulk_modulus_GPa": 107, "percent_change_of_axes_for_1_percent_of_volume": {"a": 0.42, "c": 0.16}}, "structure": {"cell": {"a": 4.289, "c": 16.211}, "sites": [["La", "4e", 0, 0, 0.3202], ["Mo", "2a", 0, 0, 0], ["O", "4d", 0, 0.5, 0.25], ["O", "8i", 0.231, 0.231, 0.0662]], "relaxed_in": "r²SCAN", "starting_structure": "a calculated one from the Materials Project"}, "ground_state": {"method": "r²SCAN", "program": "dft", "energy_above_hull_meV_per_atom": 84, "magnetic_order": "none"}, "notes_on_the_results": {"notes": ["Its harmonic spectrum, by frozen waves, has a mode of 93i cm⁻¹ at q = (1/2, 1/2, 0), so the crystal may distort at 0 K, and all of this is for the undistorted structure.", "The remaining notes are on the crystal's structure and ground state.", "The crystal lies 84 meV per atom above another structure of this formula, one from the Materials Project in space group I4_1/acd."]}, "run_times": {"this_property": ["r²SCAN relaxation in a fixed cell, 5 runs (9 atoms, 243 k-points): from 12 s (1 step) to 23 s (4 steps) on 4 vCPUs (AMD EPYC), summing to 87 s.", "r²SCAN DFPT Γ-point phonons with their ground state (9 atoms, 64 k-points): 33 s on 4 vCPUs (AMD EPYC).", "r²SCAN DFPT Γ-point phonons with their ground state, 2 runs (9 atoms, 64 k-points): 14 to 16 s each on 16 vCPUs (AMD EPYC).", "Together these used 16 vCPU-minutes."]}}